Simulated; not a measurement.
{"formula": "TmRu2Si2", "space_group": "I4/mmm", "property": "Bader charges", "method": {"name": "r²SCAN, with Bader's analysis of the density", "program": "our DFT code", "known_error": "In our tests on ten compounds of lanthanides with 4f in the core, our DFT code's charge on the lanthanide was 0.03 to 0.08 e higher than VASP's, and no other element's differed by more."}, "notes": ["A Bader charge is not an oxidation state: in a salt it's usually smaller, and in an alloy it also counts how the atoms share the space.", "Our own script averages the atoms' charges, and gives any maximum of the density on a bond between two like atoms of a non-metal or metalloid to those atoms.", "Electrons between the atoms, as in an electride, count as an atom's unless the density has a maximum there.", "The remaining notes are on the crystal's structure and ground state.", "Tm is calculated as trivalent, with its 4f electrons held in the core, so their moment and levels are left out. Its PAW file is pslibrary's, regenerated with an added f projector that was set by agreement with VASP."], "values": {"mean_charges_e": {"Tm": 1.75, "Ru": -1.18, "Si": 0.3}, "mean_basin_volumes_Å3": {"Tm": 14.9, "Ru": 19.4, "Si": 13.7}}, "structure": {"cell": {"a": 4.147, "c": 9.425}, "sites": [["Tm", "2a", 0, 0, 0], ["Ru", "4d", 0, 0.5, 0.25], ["Si", "4e", 0, 0, 0.3687]], "relaxed_in": "r²SCAN", "starting_structure": "a calculated one from the Materials Project"}, "ground_state": {"method": "r²SCAN", "program": "our DFT code", "energy_above_hull_meV_per_atom": 0, "magnetic_order_without_4f_moments": "none"}, "run_times": {"this_property": ["Our DFT code, r²SCAN single point with Bader charges (5 atoms, 1,152 k-points): 14 s on 4 vCPUs (AMD EPYC)."]}}